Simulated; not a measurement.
{"formula": "CuFeO3", "space_group": "R-3", "property": "surface energy and band edges", "of": {"face": "(1 0 -1 1)", "termination": "O, with Cu at 0.41 Å, O at 0.79 Å and Fe at 1.24 Å beneath it as cut"}, "method": {"name": "r²SCAN+U (U = 2.5 eV on Fe) on a slab, with HSE06 for the band edges that are marked so", "program": "dft", "known_error": "Magnets with a gap are untested, and on ten faces of other crystals ionisation energies were on average 0.8 eV too low in r²SCAN and 0.4 eV off in HSE06, and up to 1.7 and 1.1 too low. No slab in those tests had a U."}, "notes": ["The slab was started in the crystal's magnetic order, and no other was tried at the face.", "The band edges are the crystal's own, and leave out the face's states in the gap.", "The moments are sizes, for each element's outermost atoms, however deep those lie. Each is within a sphere whose radius is about 0.4 of its atom's shortest bond, so a change in that bond at the face changes the value by that alone.", "The cut breaks 16.9 Cu–O (1.97 to 2.01 Å) and 8.4 Fe–O (2.10 Å) bonds per nm², for the two new faces together.", "With a U, the d or f electrons at a face may have several states, and no other was sought.", "The slab is bare and stoichiometric. A learned potential (PET-OMat) chose its cut and starting positions, from which r²SCAN+U relaxed it, with its middle held. A reconstruction may have been missed.", "The remaining notes are on the crystal's structure and ground state.", "r²SCAN binds monovalent Cu in oxides too weakly against divalent Cu and the metal, by about 0.1 eV for each Cu atom in our test against measurement. So it makes Cu₂O unstable against CuO and Cu, though the real one is stable.", "r²SCAN+U can choose the wrong magnetic order, or give one to a crystal that really has none."], "caution": "The crystal's structure or ground state is in some doubt; see the notes after the results.", "values": {"surface_energy_J_per_m2": 1.5, "ionisation_energy_eV": 6.53, "electron_affinity_eV": 5.78, "ionisation_energy_hse06_eV": 7.23, "electron_affinity_hse06_eV": 5.5, "gap_at_face_eV": 0.24, "filled_surface_states_above_valence_top_eV": 0.36, "empty_surface_states_below_conduction_bottom_eV": 0.15, "tensile_surface_stress_averaged_over_directions_N_per_m": 0.2, "outer_atoms_move_out_from_slab_middle_A": {"O": -0.24}, "moment_within_spheres_of_topmost_atoms_μB": {"Cu": 0.57, "Fe": 3.09}, "their_moment_within_spheres_in_the_crystal_μB": {"Cu": 0.93, "Fe": 3.82}}, "structure": {"cell": {"a": 4.985, "c": 13.601}, "sites": [["Cu", "6c", 0, 0, 0.1534], ["Fe", "6c", 0, 0, 0.3563], ["O", "18f", 0.0026, 0.3066, 0.7504]], "relaxed_in": "r²SCAN+U (U = 2.5 eV on Fe)", "starting_structure": "a calculated one, made by putting other elements into a structure from the Materials Project or the Crystallography Open Database and relaxing it with the learned potential PET-OMat", "slab": {"atoms": 50, "thickness_A": 20.6, "surface_cell": {"a": 4.98, "b": 5.37, "gamma": 117.7}}}, "ground_state": {"method": "r²SCAN+U", "program": "dft", "energy_above_hull_meV_per_atom": 32, "magnetic_order": "ferrimagnetic"}, "notes_on_the_results": {"notes": ["The remaining notes are on the crystal's structure and ground state.", "The crystal has moments on Cu, which has no U, and in our tests on such compounds the gap in r²SCAN+U was typically a third of HSE06's."]}, "run_times": {"this_property": ["The learned potential PET-OMat, first guess at the structure, which DFT may not use (10 atoms): 12 s on 4 vCPUs (Intel Xeon).", "The learned potential PET-OMat, screening and relaxations of candidate slabs, 3 runs (at most 96 atoms): from 61 s (1 face) to 2.8 min (14 faces) on 16 vCPUs, summing to 4.9 min.", "r²SCAN+U relaxation in a fixed cell (30 atoms, 25 k-points, spin-polarised, cell with vacuum, 6 steps): 1.8 min on 4 vCPUs (Intel Xeon Platinum 8124M).", "r²SCAN+U relaxation in a fixed cell, 6 runs (spin-polarised, cell with vacuum): from 54 s (50 atoms, 25 k-points, 4 steps) to 3.9 min (30 atoms, 25 k-points, 11 steps) on 16 vCPUs (Intel Xeon), summing to 15 min.", "r²SCAN+U single point, 5 runs (spin-polarised): from 47 s (10 atoms, 288 k-points) to 4.4 min (10 atoms, 2,178 k-points) on 4 vCPUs, summing to 8.8 min.", "r²SCAN+U single point, 7 runs (spin-polarised, cell with vacuum): from 17 s (30 atoms, 12 k-points) to 3.9 min (50 atoms, 121 k-points) on 16 vCPUs (Intel Xeon), summing to 12 min.", "r²SCAN+U single point with band energies, 2 runs (50 atoms, 36 k-points, spin-polarised, cell with vacuum): 68 s (bands at 14 k-points) and 4.3 min (bands at 38 k-points) on 16 vCPUs (Intel Xeon).", "r²SCAN+U single point with band energies, 2 runs (10 atoms, bands at 1 k-point, spin-polarised): 12 s (81 k-points) and 21 s (6×6×6 k-mesh) on 4 vCPUs (Intel Xeon).", "HSE06 single point with band energies (10 atoms, 81 k-points, bands at 11 k-points, spin-polarised): 41 s on 16 vCPUs (Intel Xeon).", "HSE06 single point, 3 runs (30 atoms, spin-polarised, cell with vacuum): from 2.4 min (12 k-points) to 6.4 min (20 k-points) on 16 vCPUs, summing to 12 min.", "Together these used 14 vCPU-hours.", "These runs were for 3 cuts of its faces together."]}}